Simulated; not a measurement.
{"material": "amorphous SiO₂/largely crystalline HfO₂ with an oxide layer of 50% Ce and 50% Sc", "family": "dipole layers between amorphous silica and largely crystalline hafnia", "design": {"dopant": "Sc", "codopant": "Ce", "share": 50}, "added_cations_1e14_per_cm2": {"Ce": 3.63, "Sc": 3.63}, "method": "Learned potentials made this structure. NEP89 quenched the two films, and PET-MAD relaxed them, and then, with every mass set to 25 u, melted the middle of the stack at 5000 K, held it at 3200 K for 4.5 ps, cooled it to 1400 K in 9 ps and then to 100 K, and relaxed it. r²SCAN at 500 eV (PAW, Γ point, dipole correction) then relaxed it for up to 12 steps, towards 0.12 eV/Å. Atoms tagged 0 stayed where the potentials put them, and those tagged 2 moved as one body. The undoped stacks' and crystalline oxides' values were calculated beforehand in the DFT code, with the same PAW files. A threshold shift is the vacuum step of a blank, which is the same stack with a layer of HfO₂, less this stack's.", "check_against_measurements": "This method missed its check: for six elements, differences between mean shifts were 0.32 V off, where 0.25 was allowed and predicting no change gives 0.44. That supports a large change's direction, and not its size. The other quantities are unchecked. No measured shift was compared for Ce. Measured with Sc alone, in other stacks: −0.05 V for a whole film of its oxide, with fixed charge taken out (Adachi et al., ECS Transactions 11(4), 157, 2007).", "limits": "There is no silicon channel, gate metal or fixed charge, and the layer was put at the interface by hand. The potentials have no explicit long-range electrostatics. PET-MAD's energies favour large dipoles more than r²SCAN's do, so it probably exaggerates differences between layers. The slab's free faces can set its gap. The melt's height is fixed by an assumed volume for each oxide, which the added thickness mostly repeats.", "note": "This is one small glass. Its step scatters from glass to glass by 0.6 to 1.2 V, depending on the layer, so only the mean of many is a prediction. A state's shares are as the DFT code divides it among the atoms, and another division would give other shares.", "zero_of_the_shifts": "The blank only adds HfO₂ to HfO₂, which should shift nothing, yet its vacuum step lies 0.26 ± 0.05 V from that of the stack with no layer, for an unknown cause. So the zero of these shifts is unsure by about that much, and those from the blank were mostly more negative than the measured ones.", "threshold_shift_of_all_cells_V": {"mean": -0.417, "standard_error": 0.062, "cells": 126, "mean_from_the_stack_with_no_layer": -0.152}, "r2SCAN": {"vacuum_step_hafnia_less_silica_eV": -0.549, "slab_gap_eV": 1.36, "highest_filled_state_shares": {"O": 0.95, "Si": 0.0, "Hf": 0.04, "Sc": 0.0, "Ce": 0.0}, "lowest_empty_state_shares": {"O": 0.03, "Si": 0.0, "Hf": 0.0, "Sc": 0.0, "Ce": 0.97}, "threshold_shift_V": -1.0, "largest_force_left_eV_per_angstrom": 0.112, "dopants": {"Ce": {"effective_coordination_number": 5.57, "oxygen_bond_angstrom": 2.255, "share_of_its_oxygens_on_Si": 0.61, "share_of_its_oxygens_on_Hf": 0.52}, "Sc": {"effective_coordination_number": 4.39, "oxygen_bond_angstrom": 2.068, "share_of_its_oxygens_on_Si": 0.37, "share_of_its_oxygens_on_Hf": 0.63}}, "Si_O_Si_bridges": 39, "oxygens_on_one_Si": 18, "O_O_bonds": 0}, "structure_from_the_learned_potentials": {"cell_angstrom": [10.5, 10.5, 29.0], "elements": "O O Si O O O O O O O Si O O O Si Si O O Si Si O O Si Si O O Si O Si Si O Si Si Si Si Si O Si Si O Si O Si O O O O O Si O O O O O O Si O O O O O O O Si O O Si O O O O O Hf O O Hf O O O O O Hf Hf Hf O Hf O O O O Hf O O O Hf O O Hf Hf O O O O O O O Hf O O O Hf Hf Hf O O O O O O O O Hf O O O Hf Hf Hf O Hf O Hf O O Hf O O O O Hf Hf Hf O O O O Sc Sc O O O Ce O O Sc Ce Ce Sc O O O O O Ce O O", "tags": "0101110100101101000010010111110001110000000001010000111101111101111110002112122122111122222122111122112112122111211221212211211212222112112212211111111111111111111111", "positions_angstrom": [[8.918, 8.432, 8.267], [2.988, 10.414, 12.083], [9.775, 1.052, 7.034], [7.849, 10.193, 10.027], [9.687, 8.379, 10.641], [5.471, 0.536, 10.965], [4.837, 8.443, 7.865], [10.282, 5.451, 14.693], [6.283, 1.078, 8.481], [0.777, 1.049, 6.446], [10.335, 7.542, 11.848], [5.702, 6.305, 5.437], [0.682, 0.216, 10.811], [4.929, 6.663, 9.869], [7.134, 6.383, 6.309], [3.764, 4.8, 15.758], [3.78, 4.45, 5.182], [2.109, 9.531, 5.322], [1.842, 8.138, 6.163], [5.511, 2.351, 7.836], [7.171, 7.787, 10.35], [2.535, 3.349, 7.136], [4.111, 5.93, 5.833], [8.608, 3.38, 10.342], [6.579, 3.515, 7.613], [0.812, 0.262, 13.415], [0.401, 1.458, 9.851], [2.01, 3.508, 12.326], [1.371, 10.039, 12.11], [8.4, 8.69, 9.776], [4.159, 5.885, 7.457], [8.142, 3.76, 7.335], [2.794, 3.078, 8.705], [10.397, 8.856, 16.878], [3.05, 4.461, 11.413], [4.88, 2.011, 15.306], [8.94, 2.442, 6.734], [2.239, 0.499, 6.02], [9.228, 8.556, 6.677], [8.087, 7.658, 5.907], [5.133, 6.892, 8.3], [8.111, 5.044, 6.31], [3.501, 2.99, 5.871], [4.367, 2.756, 8.904], [4.866, 2.257, 6.361], [10.092, 2.677, 10.612], [2.849, 6.98, 5.514], [2.908, 5.97, 11.948], [3.508, 9.333, 8.195], [3.264, 0.193, 7.301], [6.653, 6.576, 7.851], [2.259, 8.384, 7.732], [8.37, 4.271, 11.672], [4.588, 3.913, 11.687], [1.438, 8.463, 16.579], [4.23, 10.015, 11.139], [0.204, 7.961, 6.22], [2.61, 4.27, 9.82], [7.428, 2.254, 10.472], [5.842, 6.493, 12.376], [4.858, 8.6, 11.668], [9.311, 8.559, 15.771], [8.663, 4.085, 8.846], [6.755, 0.86, 10.012], [3.514, 9.739, 9.723], [0.261, 6.038, 11.406], [5.792, 7.378, 11.047], [1.796, 1.916, 9.206], [4.224, 1.394, 13.976], [9.102, 10.183, 6.425], [2.8, 1.732, 5.089], [9.939, 0.973, 8.654], [10.405, 8.013, 23.485], [5.185, 2.597, 20.052], [3.411, 2.34, 18.284], [6.905, 2.766, 23.487], [3.697, 3.145, 15.709], [1.658, 4.059, 23.859], [3.405, 1.29, 22.097], [8.666, 7.884, 20.099], [10.403, 9.265, 21.901], [3.405, 2.764, 23.485], [5.177, 1.168, 18.484], [1.749, 1.187, 18.317], [5.16, 10.405, 20.212], [8.597, 6.409, 18.647], [8.655, 1.62, 23.911], [3.405, 6.541, 22.099], [6.906, 6.54, 22.099], [8.653, 9.309, 23.859], [8.655, 5.428, 22.386], [0.24, 2.537, 17.835], [10.406, 6.543, 22.095], [1.654, 1.618, 23.909], [10.271, 4.095, 16.317], [8.64, 5.628, 16.617], [6.953, 7.609, 18.24], [10.321, 9.142, 19.824], [3.405, 8.014, 23.486], [5.154, 1.618, 23.911], [1.533, 10.455, 20.086], [8.684, 5.137, 20.249], [10.404, 1.292, 22.098], [6.621, 2.64, 17.924], [5.052, 0.873, 16.416], [5.156, 6.868, 23.911], [5.228, 6.402, 18.593], [6.904, 9.264, 21.902], [10.404, 4.015, 21.905], [3.459, 10.295, 18.26], [6.976, 9.11, 19.751], [0.001, 3.735, 19.774], [6.906, 8.013, 23.486], [8.746, 10.398, 20.247], [3.729, 7.75, 17.916], [5.151, 4.059, 23.86], [8.651, 4.06, 23.861], [3.708, 8.393, 14.694], [6.905, 1.291, 22.099], [10.44, 5.083, 18.214], [8.657, 6.868, 23.911], [5.155, 0.178, 22.386], [6.99, 0.073, 18.328], [1.597, 5.093, 20.26], [3.405, 4.014, 21.901], [3.366, 3.696, 19.847], [6.877, 3.696, 19.829], [1.654, 0.179, 22.384], [3.493, 5.219, 18.576], [5.155, 5.429, 22.387], [5.154, 9.308, 23.859], [8.653, 0.179, 22.386], [6.904, 4.013, 21.903], [5.174, 7.885, 20.028], [3.479, 8.989, 19.78], [1.653, 9.309, 23.857], [6.939, 5.1, 18.355], [8.673, 2.649, 19.624], [3.405, 9.263, 21.902], [10.405, 2.764, 23.487], [7.025, 4.278, 16.389], [1.654, 5.429, 22.387], [1.654, 6.868, 23.911], [1.621, 2.559, 19.991], [1.701, 7.94, 19.786], [5.104, 5.232, 16.639], [8.492, 1.509, 18.008], [3.235, 9.364, 16.287], [1.187, 8.434, 12.179], [9.281, 7.373, 13.039], [2.071, 0.684, 16.214], [2.092, 1.716, 14.287], [5.281, 5.166, 20.278], [2.275, 5.267, 16.234], [8.806, 6.826, 14.844], [0.069, 4.492, 12.78], [1.814, 6.497, 18.139], [3.904, 7.05, 13.314], [7.261, 5.296, 14.529], [4.209, 5.283, 14.264], [10.14, 7.745, 18.119], [10.301, 10.221, 17.86], [8.633, 2.982, 16.392], [6.177, 4.336, 12.973], [0.469, 3.045, 14.695], [6.165, 2.957, 14.96]]}, "structure_after_r2SCAN": {"cell_angstrom": [10.5, 10.5, 29.0], "elements": "O O Si O O O O O O O Si O O O Si Si O O Si Si O O Si Si O O Si O Si Si O Si Si Si Si Si O Si Si O Si O Si O O O O O Si O O O O O O Si O O O O O O O Si O O Si O O O O O Hf O O Hf O O O O O Hf Hf Hf O Hf O O O O Hf O O O Hf O O Hf Hf O O O O O O O Hf O O O Hf Hf Hf O O O O O O O O Hf O O O Hf Hf Hf O Hf O Hf O O Hf O O O O Hf Hf Hf O O O O Sc Sc O O O Ce O O Sc Ce Ce Sc O O O O O Ce O O", "tags": "0101110100101101000010010111110001110000000001010000111101111101111110002112122122111122222122111122112112122111211221212211211212222112112212211111111111111111111111", "positions_angstrom": [[8.918, 8.432, 8.267], [3.068, 10.456, 12.101], [9.775, 1.052, 7.034], [7.878, 10.217, 10.018], [9.765, 8.46, 10.599], [5.511, 0.556, 10.947], [4.837, 8.443, 7.865], [10.798, 5.584, 14.501], [6.283, 1.078, 8.481], [0.777, 1.049, 6.446], [10.369, 7.643, 11.845], [5.702, 6.305, 5.437], [0.714, 0.273, 10.865], [4.949, 6.678, 9.877], [7.134, 6.383, 6.309], [4.277, 4.682, 15.733], [3.78, 4.45, 5.182], [2.109, 9.531, 5.322], [1.842, 8.138, 6.163], [5.511, 2.351, 7.836], [7.23, 7.797, 10.32], [2.535, 3.349, 7.136], [4.111, 5.93, 5.833], [8.677, 3.402, 10.343], [6.579, 3.515, 7.613], [1.003, 0.356, 13.493], [0.421, 1.46, 9.842], [2.401, 3.139, 12.193], [1.432, 10.111, 12.156], [8.446, 8.727, 9.773], [4.159, 5.885, 7.457], [8.142, 3.76, 7.335], [2.794, 3.078, 8.705], [11.042, 8.88, 16.8], [3.318, 4.272, 11.392], [5.429, 1.933, 15.165], [8.94, 2.442, 6.734], [2.239, 0.499, 6.02], [9.228, 8.556, 6.677], [8.087, 7.658, 5.907], [5.133, 6.892, 8.3], [8.111, 5.044, 6.31], [3.501, 2.99, 5.871], [4.367, 2.756, 8.904], [4.866, 2.257, 6.361], [10.17, 2.72, 10.582], [2.849, 6.98, 5.514], [2.837, 5.637, 12.159], [3.508, 9.333, 8.195], [3.264, 0.193, 7.301], [6.653, 6.576, 7.851], [2.259, 8.384, 7.732], [8.469, 4.331, 11.638], [4.906, 3.986, 11.569], [2.084, 8.48, 16.53], [4.281, 10.032, 11.123], [0.204, 7.961, 6.22], [2.687, 4.264, 9.842], [7.506, 2.263, 10.475], [5.949, 6.519, 12.339], [4.896, 8.605, 11.627], [9.954, 8.574, 15.699], [8.663, 4.085, 8.846], [6.796, 0.892, 10.006], [3.525, 9.758, 9.722], [0.282, 6.138, 11.423], [5.855, 7.407, 11.018], [1.809, 1.908, 9.178], [4.763, 1.298, 13.849], [9.102, 10.183, 6.425], [2.8, 1.732, 5.089], [9.939, 0.973, 8.654], [11.085, 8.004, 23.375], [5.856, 2.586, 19.937], [4.079, 2.371, 18.163], [7.584, 2.756, 23.377], [4.226, 3.042, 15.573], [2.337, 4.05, 23.749], [4.084, 1.281, 21.987], [9.319, 7.878, 19.999], [11.083, 9.256, 21.791], [4.084, 2.755, 23.375], [5.84, 1.164, 18.367], [2.408, 1.222, 18.216], [5.834, 10.398, 20.088], [9.241, 6.418, 18.55], [9.335, 1.611, 23.801], [4.084, 6.532, 21.989], [7.586, 6.531, 21.989], [9.333, 9.3, 23.749], [9.335, 5.419, 22.276], [0.924, 2.609, 17.698], [11.085, 6.534, 21.985], [2.333, 1.609, 23.799], [10.91, 4.192, 16.203], [9.245, 5.636, 16.503], [7.596, 7.626, 18.129], [10.979, 9.165, 19.728], [4.085, 8.005, 23.376], [5.834, 1.609, 23.801], [2.186, 10.473, 19.975], [9.339, 5.132, 20.138], [11.084, 1.282, 21.988], [7.271, 2.636, 17.791], [5.653, 0.819, 16.294], [5.835, 6.859, 23.801], [5.873, 6.411, 18.505], [7.584, 9.255, 21.792], [11.084, 4.006, 21.795], [4.104, 10.327, 18.177], [7.642, 9.114, 19.641], [0.658, 3.754, 19.657], [7.586, 8.004, 23.376], [9.406, 10.397, 20.143], [4.39, 7.779, 17.82], [5.83, 4.05, 23.75], [9.331, 4.051, 23.751], [4.15, 8.314, 14.616], [7.585, 1.282, 21.989], [11.056, 5.14, 18.117], [9.337, 6.859, 23.801], [5.834, 0.169, 22.276], [7.664, 0.09, 18.218], [2.239, 5.107, 20.139], [4.084, 4.005, 21.791], [4.04, 3.699, 19.74], [7.541, 3.698, 19.72], [2.333, 0.17, 22.274], [4.135, 5.263, 18.517], [5.834, 5.42, 22.277], [5.834, 9.299, 23.749], [9.333, 0.17, 22.276], [7.584, 4.004, 21.793], [5.833, 7.87, 19.943], [4.153, 8.997, 19.68], [2.332, 9.3, 23.747], [7.576, 5.105, 18.235], [9.339, 2.659, 19.473], [4.085, 9.254, 21.792], [11.084, 2.755, 23.377], [7.623, 4.24, 16.29], [2.334, 5.42, 22.277], [2.333, 6.859, 23.801], [2.285, 2.574, 19.879], [2.362, 7.962, 19.712], [5.647, 5.102, 16.559], [9.156, 1.529, 17.853], [3.875, 9.37, 16.23], [1.244, 8.504, 12.188], [9.292, 7.607, 13.015], [2.694, 0.66, 16.12], [2.593, 1.652, 14.174], [5.957, 5.155, 20.168], [2.775, 5.125, 16.219], [9.253, 6.898, 14.812], [0.638, 4.52, 12.691], [2.437, 6.519, 18.1], [4.078, 6.945, 13.318], [7.72, 5.322, 14.468], [4.624, 5.242, 14.237], [10.784, 7.774, 18.036], [10.936, 10.258, 17.753], [9.286, 3.018, 16.256], [6.537, 4.412, 12.945], [1.105, 3.194, 14.572], [6.693, 2.929, 14.854]]}, "run_times": ["melt and quench of 2 cells with the learned potential PET-MAD, 64 runs (166 atoms): 2,159 to 4,455 s each on 4 vCPUs (AMD EPYC, Intel Xeon).", "r²SCAN relaxation, 127 runs (166 atoms): 387 to 5,953 s each on 16 vCPUs (AMD EPYC, Intel Xeon).", "HSE06 single point, 4 runs (166 atoms): 468 to 1,099 s each on 16 vCPUs (AMD EPYC, Intel Xeon)."]}